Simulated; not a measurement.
{"case": "Al in place of Ga at the interface of Au(001) on GaAs(001)", "method": "The results below are calculated by density functional theory, and not measured. Each follows the name of its functional. The learned potential PET-MAD relaxed 53 starting structures. From its lowest, r²SCAN in our DFT code (PAW, 500 eV, Gaussian smearing of 0.1 eV) relaxed 4 to 0.02 eV/Å on a shifted 3×3 k-mesh, and gave the listed sites' values on 5×5. The slab has a dipole correction. Its two ends are held, at the distance that PET-MAD's relaxation or else the clean cell gave, unless r²SCAN's stress across it was over 0.3 GPa and so reset that. HSE06, also in our DFT code, ran on the whole cell at r²SCAN's structures. Its value is its difference from r²SCAN on 2×2, added to r²SCAN's. Taking that on 2×2 with another shift instead moves the energies and shifts that are given by up to 0.01 eV. For 3 of HSE06's sites our DFT code warned that a state with a gap or unpaired electrons might lie lower, which wasn't pursued. Band edges are the bulk crystal's in the same functional, placed in the cell by the potential at its atoms. For the lower density, only each region's lowest site, and any undistorted rival of a distorted one, were relaxed again by r²SCAN in a wider cell, with spin where they had it and values on 3×3. The meshes leave a change of under about 0.03 eV between the densities unresolved. A site has spin only where a moment is given. Nothing has spin–orbit coupling.", "check_against_measurements": "Too few measurements were found to check this method on compounds: r²SCAN missed 5 measured shifts of the barrier, all but one by hydrogen at an unknown density, by 0.06 eV (root mean square), against 0.14 eV for guessing no change. At contacts on Si and Ge the same method failed its checks of both segregation energies and shifts. No measurement tested a segregation or partition energy at a contact on a compound, which site is lowest, the barriers themselves, or any value in HSE06 or at the lower density.", "numerical_checks": "In 24 cases at contacts, r²SCAN single points in VASP came within 0.08 eV of our DFT code's for one segregation energy each and any shift, and a finer k-mesh moved those by up to 0.04 eV. A longer search found no lower site for that energy but for a form of Se in Si that only a dense sheet can take. A slab thinner by a fifth moved four dopants' energies at one contact by up to 0.07 eV from the semiconductor's interior and 0.13 eV from the metal's.", "limits": "This is one ordered interface at 0 K, with one dopant atom in each cell. It has no steps, dislocations, vacancies, clusters or second phases, which can dominate a real sample, and nothing tests whether so much of the dopant would dissolve.", "interface": "Calculated figures here are r²SCAN's, unless another method is named. Au (fcc, space group Fm-3m, with a = 4.12 Å before straining) is laid with its (001) face on GaAs(001), and its [1 0 0] direction along the semiconductor's [1 1 0]. The semiconductor has r²SCAN's own lattice, and the contact is strained to fit it, by −2.8% both along that direction and across it. That leaves it under a mean compression of 1.8 GPa, which a relaxed film lacks. That stress raises a dopant's energy inside the contact by about 0.06 eV for each 5 Å³ that it adds, and does the opposite for one that shrinks the crystal. This orientation was picked because it fits a small cell, and needn't be the one in which a real film grows. The GaAs ends in a plane of 4 Ga. The next plane has 8 Au, and the one over it 8 Au. The bonds from the semiconductor to the contact, up to 1.2 times the sum of the covalent radii, are 16 Ga–Au of 2.57 to 2.83 Å. The slab has 30 Å of the semiconductor under 15 Å of the contact. The contact's far face is held on the strained crystal's sites, and is bare. Hydrogen closes 6 of the 8 bonds of the semiconductor's far face, and lone pairs fill the rest. The learned potential PET-MAD searched over where each crystal ends and how the two lie, with single atoms of Au added or removed, and r²SCAN relaxed 10 of its lowest structures. The lowest of those was taken, with chemical potentials in the middle of their range. Short anneals with that potential then found no lower arrangement of the same atoms. The search may have missed a lower structure, and kept only abrupt ones, so any mixing or further reaction of the two crystals is left out. The structure wasn't compared with a measured one.", "definitions": "The segregation energy is that of the cell with Al on the lowest site found at the interface, less that with it on the lowest found in one side's interior, both in place of Ga. It is negative where the dopant prefers the interface, which reaches from about 4.0 Å under the boundary to 4.3 Å over it. The boundary is the height at which GaAs, below, meets Au. The energies in sites count from that lowest site at the interface. Every cell is neutral and has one dopant, so in an interior too the dopants form a sheet. Its carriers can pass to the other side, 1 to 2 nm away, so that reference isn't a bulk crystal's at a set Fermi level. The shift is the doped cell's barrier for electrons less the clean cell's, from the electrostatic potential at the deep atoms of each side, so that it includes any band bending in the first 1 to 2 nm. The barrier for holes changes by as much the other way. A barrier lies between the Fermi level and a band edge of bulk GaAs, and is negative where the Fermi level is in that band. It wasn't tried in place of As or Au or as an interstitial, where it may lie lower.", "warnings": ["HSE06 had a coarse k-mesh here, on which other contacts' shifts were up to about 0.1 eV off."], "dopant_density_in_1e14_per_cm2": 1.56, "segregation_energy_eV": {"from the interior of GaAs": {"r2SCAN": -0.14, "HSE06": -0.12}}, "electron_barrier_shift_eV": {"r2SCAN": 0.03, "HSE06": 0.03}, "lowest_site_at_the_interface": {"relaxed_in": "r2SCAN", "place": "the first atomic layer of GaAs", "sort": "in place of Ga", "height_over_the_boundary_A": -0.8, "neighbours": "2 As at 2.51 Å and 4 Au at 2.55 to 2.75 Å", "replaces_atom": 82}, "barriers_eV": {"r2SCAN": {"clean": {"for electrons": 0.6, "for holes": 0.36}, "doped": {"for electrons": 0.63, "for holes": 0.33}}, "HSE06": {"clean": {"for electrons": 0.84, "for holes": 0.51}, "doped": {"for electrons": 0.87, "for holes": 0.48}}}, "at_a_lower_density_in_r2SCAN": {"dopant_density_in_1e14_per_cm2": 0.78, "segregation_energy_eV": {"from the interior of GaAs": -0.14}, "electron_barrier_shift_eV": 0.01, "neighbours_at_the_interface": "2 As at 2.50 Å and 4 Au at 2.54 to 2.74 Å"}, "sites": [{"relaxed_in": "r2SCAN", "place": "the interior of GaAs", "sort": "in place of Ga", "height_over_the_boundary_A": -15.1, "neighbours": "4 As at 2.45 Å", "replaces_atom": 39, "counts_as_the_interface": false, "energy_eV": {"r2SCAN": 0.14, "HSE06": 0.12}}, {"relaxed_in": "r2SCAN", "place": "the seventh atomic layer of GaAs", "sort": "in place of Ga", "height_over_the_boundary_A": -9.5, "neighbours": "4 As at 2.45 Å", "replaces_atom": 43, "counts_as_the_interface": false, "energy_eV": {"r2SCAN": 0.14}}, {"relaxed_in": "r2SCAN", "place": "the third atomic layer of GaAs", "sort": "in place of Ga", "height_over_the_boundary_A": -3.8, "neighbours": "4 As at 2.45 to 2.46 Å", "replaces_atom": 80, "counts_as_the_interface": true, "energy_eV": {"r2SCAN": 0.15, "HSE06": 0.13}, "electron_barrier_shift_eV": {"r2SCAN": 0.01, "HSE06": 0.01}}, {"relaxed_in": "r2SCAN", "place": "the first atomic layer of GaAs", "sort": "in place of Ga", "height_over_the_boundary_A": -0.8, "neighbours": "2 As at 2.51 Å and 4 Au at 2.55 to 2.75 Å", "replaces_atom": 82, "counts_as_the_interface": true, "energy_eV": {"r2SCAN": 0.0, "HSE06": 0.0}, "electron_barrier_shift_eV": {"r2SCAN": 0.03, "HSE06": 0.03}}], "change_in_an_electrons_potential_energy": {"about": "In r²SCAN, with the dopant on that lowest site: the median over the other atoms in slices of 4 Å, against the deep atoms of GaAs.", "height_over_the_boundary_A": [-30, -27, -22, -18, -14, -10, -6, -3, 2, 6, 11, 14, 16], "eV": [0.0, 0.0, 0.0, 0.0, 0.0, 0.0, 0.0, 0.0, -0.03, -0.03, -0.03, -0.03, -0.03]}, "structures": {"about": "Cartesian positions in Å, both relaxed in r²SCAN. The doped one has the lowest site at the interface, and began from PET-MAD's relaxed structure. Atoms count from 1.", "cell": [[8.0141, 0.0, 0.0], [0.0, 8.0141, 0.0], [0.0, 0.0, 60.9699]], "boundary_z": 38.3, "held_atoms": [1, 2, 8, 9, 15, 16, 22, 23, 29, 30, 31, 32, 33, 34, 129, 130, 133, 134, 137, 138, 141, 142, 145, 146, 149, 150, 153, 154, 157, 158], "clean": ["As 2.002 0.054 7.325", "Ga 4.181 4.024 8.930", "As 4.007 6.022 10.343", "Ga 6.010 1.982 11.761", "As 6.010 4.006 13.163", "Ga 0.009 0.000 14.596", "As 0.000 2.004 16.013", "As 2.003 3.873 7.712", "Ga 3.833 0.016 8.931", "As 4.007 2.015 10.343", "Ga 6.010 6.030 11.763", "As 6.010 0.000 13.194", "Ga 8.005 4.007 14.596", "As 0.000 6.011 16.013", "As 6.010 7.877 7.713", "Ga 7.840 4.024 8.930", "As 0.000 6.022 10.344", "Ga 2.003 2.022 11.762", "As 2.003 4.006 13.194", "Ga 3.998 0.000 14.596", "As 4.007 2.004 16.013", "As 6.011 4.055 7.324", "Ga 0.173 0.016 8.931", "As 0.000 2.015 10.343", "Ga 2.003 5.989 11.761", "As 2.003 8.013 13.163", "Ga 4.016 4.007 14.596", "As 4.007 6.011 16.013", "H 2.001 6.561 7.197", "H 2.002 4.654 6.429", "H 2.003 2.505 7.078", "H 6.011 6.508 7.080", "H 6.011 0.641 6.428", "H 6.010 2.547 7.205", "Ga 2.003 6.008 17.431", "As 2.003 0.000 18.847", "Ga 4.008 4.007 20.266", "As 4.007 6.011 21.684", "Ga 6.011 2.003 23.102", "As 6.011 4.007 24.519", "Ga 0.001 0.000 25.937", "As 0.001 2.003 27.355", "Ga 2.004 6.010 28.773", "As 2.004 -0.001 30.191", "Ga 4.008 4.006 31.610", "Ga 2.003 2.006 17.431", "As 2.004 4.007 18.851", "Ga 4.006 0.000 20.266", "As 4.007 2.003 21.684", "Ga 6.011 6.011 23.102", "As 6.011 0.000 24.520", "Ga 0.000 4.007 25.937", "As 0.001 6.010 27.355", "Ga 2.004 2.003 28.773", "As 2.004 4.006 30.191", "Ga 4.008 -0.001 31.610", "Ga 6.010 6.013 17.431", "As 6.011 0.000 18.851", "Ga 8.013 4.007 20.266", "As 0.000 6.011 21.684", "Ga 2.004 2.004 23.102", "As 2.004 4.007 24.520", "Ga 4.007 0.000 25.937", "As 4.008 2.003 27.355", "Ga 6.011 6.010 28.773", "As 6.011 -0.001 30.191", "Ga 0.001 4.006 31.610", "Ga 6.010 2.001 17.431", "As 6.011 4.007 18.847", "Ga 0.001 0.000 20.266", "As 0.000 2.003 21.684", "Ga 2.004 6.010 23.102", "As 2.004 0.000 24.519", "Ga 4.008 4.007 25.937", "As 4.008 6.010 27.355", "Ga 6.011 2.003 28.773", "As 6.011 4.006 30.191", "Ga 0.001 -0.001 31.610", "As 4.008 6.010 33.026", "Ga 6.011 2.003 34.445", "As 6.012 4.006 35.867", "Ga 0.001 -0.001 37.351", "Au 2.005 6.009 41.443", "Au 0.002 6.008 43.609", "Au 6.013 6.006 45.769", "Au 0.002 4.005 41.395", "Au 6.013 4.004 43.588", "Au 4.010 4.002 45.781", "Au 4.009 2.002 38.977", "Au 2.005 4.005 39.336", "As 4.008 2.003 33.026", "Ga 6.011 6.010 34.445", "As 6.012 -0.001 35.867", "Ga 0.001 4.006 37.351", "Au 2.005 2.002 41.443", "Au 0.002 2.001 43.609", "Au 6.013 1.999 45.769", "Au 0.002 -0.002 41.394", "Au 6.013 8.011 43.588", "Au 4.010 8.010 45.781", "Au 4.008 6.009 38.977", "Au 2.005 -0.001 39.336", "As 0.001 6.010 33.026", "Ga 2.004 2.003 34.445", "As 2.005 4.006 35.867", "Ga 4.008 -0.001 37.351", "Au 6.012 6.009 41.443", "Au 4.009 6.008 43.609", "Au 2.006 6.006 45.769", "Au 4.009 4.005 41.395", "Au 2.006 4.004 43.588", "Au 0.003 4.002 45.781", "Au 0.001 2.002 38.977", "Au 6.012 4.006 39.336", "As 0.001 2.003 33.026", "Ga 2.004 6.010 34.445", "As 2.005 -0.001 35.867", "Ga 4.008 4.006 37.351", "Au 6.012 2.002 41.443", "Au 4.009 2.001 43.609", "Au 2.006 1.999 45.769", "Au 4.009 -0.002 41.395", "Au 2.006 8.011 43.588", "Au 0.003 8.010 45.781", "Au 0.002 6.009 38.977", "Au 6.012 -0.002 39.336", "Au 0.004 6.004 47.958", "Au 6.015 6.003 50.132", "Au 4.014 6.002 52.306", "Au 2.021 6.002 54.470", "Au 6.014 4.000 47.972", "Au 4.012 3.999 50.143", "Au 2.011 3.998 52.306", "Au 0.017 3.998 54.470", "Au 0.004 1.997 47.958", "Au 6.015 1.995 50.132", "Au 4.014 1.995 52.306", "Au 2.021 1.995 54.470", "Au 6.014 8.007 47.972", "Au 4.012 8.006 50.143", "Au 2.011 8.005 52.306", "Au 0.017 8.005 54.470", "Au 4.011 6.004 47.958", "Au 2.008 6.003 50.132", "Au 0.007 6.002 52.306", "Au 6.028 6.002 54.470", "Au 2.007 4.000 47.972", "Au 0.005 3.999 50.143", "Au 6.018 3.998 52.306", "Au 4.024 3.998 54.470", "Au 4.011 1.997 47.958", "Au 2.008 1.995 50.132", "Au 0.007 1.995 52.306", "Au 6.028 1.995 54.470", "Au 2.007 8.007 47.972", "Au 0.005 8.006 50.143", "Au 6.018 8.005 52.306", "Au 4.024 8.005 54.470"], "doped": ["As 2.002 0.054 7.331", "Ga 4.181 4.024 8.936", "As 4.007 6.022 10.350", "Ga 6.010 1.982 11.768", "As 6.010 4.005 13.171", "Ga 0.008 0.000 14.604", "As -0.001 2.003 16.022", "As 2.003 3.873 7.718", "Ga 3.833 0.016 8.937", "As 4.006 2.015 10.349", "Ga 6.010 6.029 11.770", "As 6.010 -0.001 13.201", "Ga 8.004 4.007 14.604", "As -0.001 6.010 16.022", "As 6.010 7.877 7.719", "Ga 7.840 4.024 8.936", "As -0.001 6.022 10.350", "Ga 2.003 2.022 11.769", "As 2.003 4.006 13.202", "Ga 3.997 0.000 14.604", "As 4.006 2.003 16.022", "As 6.011 4.055 7.330", "Ga 0.173 0.016 8.937", "As 0.000 2.015 10.350", "Ga 2.003 5.988 11.768", "As 2.003 8.012 13.170", "Ga 4.015 4.007 14.604", "As 4.006 6.010 16.022", "H 2.001 6.561 7.203", "H 2.002 4.654 6.434", "H 2.003 2.505 7.084", "H 6.011 6.508 7.086", "H 6.011 0.641 6.434", "H 6.010 2.547 7.211", "Ga 2.003 6.007 17.440", "As 2.002 -0.001 18.856", "Ga 4.007 4.006 20.276", "As 4.006 6.009 21.694", "Ga 6.009 2.002 23.112", "As 6.009 4.006 24.530", "Ga -0.002 -0.002 25.949", "As -0.002 2.002 27.367", "Ga 2.002 6.008 28.785", "As 2.001 -0.002 30.202", "Ga 4.004 4.005 31.626", "Ga 2.003 2.005 17.440", "As 2.002 4.006 18.860", "Ga 4.005 -0.001 20.276", "As 4.006 2.002 21.694", "Ga 6.009 6.010 23.112", "As 6.009 -0.001 24.531", "Ga -0.002 4.005 25.948", "As -0.002 6.008 27.367", "Ga 2.002 2.002 28.785", "As 2.002 4.005 30.204", "Ga 4.004 -0.003 31.621", "Ga 6.010 6.012 17.440", "As 6.009 -0.001 18.860", "Ga 8.012 4.006 20.276", "As -0.001 6.009 21.694", "Ga 2.002 2.002 23.112", "As 2.002 4.006 24.531", "Ga 4.005 -0.002 25.948", "As 4.005 2.002 27.366", "Ga 6.008 6.008 28.785", "As 6.007 -0.002 30.203", "Ga -0.003 4.004 31.621", "Ga 6.010 2.000 17.440", "As 6.009 4.006 18.856", "Ga 0.000 -0.001 20.276", "As -0.001 2.002 21.694", "Ga 2.002 6.009 23.112", "As 2.002 -0.002 24.530", "Ga 4.005 4.005 25.948", "As 4.005 6.009 27.366", "Ga 6.008 2.001 28.785", "As 6.006 4.005 30.204", "Ga -0.003 -0.003 31.621", "As 4.004 6.010 33.040", "Ga 6.008 1.995 34.457", "As 6.005 4.004 35.873", "Al -0.004 -0.004 37.423", "Au 2.003 6.008 41.443", "Au -0.002 6.006 43.609", "Au 6.010 6.005 45.770", "Au -0.003 4.003 41.403", "Au 6.008 4.002 43.592", "Au 4.006 4.000 45.781", "Au 4.004 1.990 38.977", "Au 2.007 4.002 39.344", "As 4.004 1.999 33.041", "Ga 6.008 6.013 34.457", "As 6.031 -0.003 35.887", "Ga -0.004 4.005 37.352", "Au 2.004 1.997 41.444", "Au -0.002 1.997 43.610", "Au 6.010 1.996 45.770", "Au -0.003 -0.004 41.402", "Au 6.009 8.009 43.589", "Au 4.006 8.008 45.781", "Au 4.003 6.017 38.978", "Au 1.986 -0.003 39.315", "As -0.003 6.007 33.037", "Ga 2.000 1.995 34.459", "As 2.002 4.004 35.875", "Ga 4.004 -0.005 37.332", "Au 6.004 6.008 41.444", "Au 4.005 6.008 43.609", "Au 2.002 6.005 45.770", "Au 4.004 4.003 41.402", "Au 2.002 4.002 43.592", "Au -0.001 4.001 45.781", "Au -0.004 2.008 38.986", "Au 5.999 4.002 39.344", "As -0.003 2.001 33.037", "Ga 2.000 6.013 34.458", "As 1.976 -0.003 35.888", "Ga 4.004 4.005 37.359", "Au 6.004 1.997 41.445", "Au 4.004 1.995 43.609", "Au 2.002 1.996 45.771", "Au 4.004 -0.005 41.382", "Au 2.001 8.009 43.588", "Au -0.001 8.007 45.786", "Au -0.003 5.999 38.987", "Au 6.021 -0.003 39.316", "Au 0.001 6.002 47.958", "Au 6.014 6.001 50.132", "Au 4.014 6.002 52.306", "Au 2.021 6.002 54.470", "Au 6.011 3.999 47.971", "Au 4.010 3.998 50.142", "Au 2.011 3.998 52.306", "Au 0.017 3.998 54.470", "Au 0.001 1.996 47.959", "Au 6.014 1.995 50.132", "Au 4.014 1.995 52.306", "Au 2.021 1.995 54.470", "Au 6.010 8.006 47.976", "Au 4.010 8.005 50.144", "Au 2.011 8.005 52.306", "Au 0.017 8.005 54.470", "Au 4.008 6.003 47.958", "Au 2.007 6.001 50.132", "Au 0.007 6.002 52.306", "Au 6.028 6.002 54.470", "Au 2.005 3.999 47.971", "Au 0.003 3.998 50.142", "Au 6.018 3.998 52.306", "Au 4.024 3.998 54.470", "Au 4.008 1.995 47.958", "Au 2.007 1.995 50.132", "Au 0.007 1.995 52.306", "Au 6.028 1.995 54.470", "Au 2.006 8.006 47.976", "Au 0.003 8.005 50.143", "Au 6.018 8.005 52.306", "Au 4.024 8.005 54.470"]}, "run_times": ["r²SCAN relaxation in our DFT code, 6 runs (158 atoms): 329 to 774 s each on 16 vCPUs (AMD EPYC).", "search of the dopant's sites with the learned potential PET-MAD (158 atoms): 135 s on 16 vCPUs (AMD EPYC).", "r²SCAN single point in our DFT code, 11 runs (158 to 316 atoms): 369 to 729 s each on 32 vCPUs (AMD EPYC).", "HSE06 single point in our DFT code, 8 runs (158 atoms): 279 to 390 s each on 32 vCPUs (AMD EPYC).", "r²SCAN single point in our DFT code, 8 runs (158 atoms): 125 to 398 s each on 16 vCPUs (AMD EPYC).", "r²SCAN relaxation in our DFT code, 6 runs (316 atoms): 314 to 612 s each on 32 vCPUs (AMD EPYC).", "r²SCAN band edges of a bulk crystal in our DFT code, 2 runs (2 atoms): 5 to 7 s each on 16 vCPUs (AMD EPYC).", "HSE06 band edges of a bulk crystal in our DFT code (2 atoms): 8 s on 16 vCPUs (AMD EPYC)."]}